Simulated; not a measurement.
{"formula": "K2CeI4Cl2", "space_group": "C2/m", "property": "orbital make-up of the electronic states", "method": {"name": "r²SCAN+rVV10, with Löwdin's projections of the states", "program": "our DFT code", "known_error": "In our tests on 61 crystals, our DFT code and VASP agreed within 0.05 eV on a centre and 1 point on a share nine times in ten, but another choice of orbitals often changes a share by 10 to 60% of itself, and typically moves a centre by 0.1 eV, or by 0.3 for an early metal's d and 0.7 for a metal's p."}, "notes": ["Our DFT code projects the states on free atoms' orbitals, made orthogonal by Löwdin's method, and our own script averages over energy, so counts and shares are approximate.", "A shell's centre is the mean energy of the middle 80% of its filled states, over all its element's atoms, and its marks are the means around their 10% and 90% points. Its count includes its share of the bonds, so a formally empty shell has one too.", "Energies are from the valence-band top, and states are counted down to −12 eV, or −17 for K 3p, Ce 5d, I 5p and Cl 3p. A shell may have gaps between its marks, so its centre is a mean and needn't be a level. Weight in a distant band can pull a mark far out, and the centre too.", "The shares of the highest filled and the lowest empty state are means over any states that are degenerate with them. Those within 0.3 eV can differ, since a flatter band nearby can outweigh that state.", "The rest of the states lies in shells that aren't named, such as most elements' outer s, or in no orbital, as between the atoms. Most metals' empty p shells aren't projected on, so their neighbours' counts and shares take in part of that weight.", "The d shell of Ce is wide enough to take in part of the neighbours' states, so its weight in the filled states can be too high.", "These states are calculated without spin–orbit coupling, which would split Ce 4f and I 5p."], "caution": "The crystal's structure or ground state is in some doubt; see the notes after the results.", "values": {"filled_shells": {"K 3p": {"electrons_per_atom": 6.0, "centre_eV": -13.08, "lower_mark_eV": -13.1, "upper_mark_eV": -13.0}, "Ce 5d": {"electrons_per_atom": 2.1, "centre_eV": null, "lower_mark_eV": null, "upper_mark_eV": -1.2}, "Ce 4f": {"electrons_per_atom": 1.0, "centre_eV": -1.02, "lower_mark_eV": -2.3, "upper_mark_eV": -0.5}, "I 5p": {"electrons_per_atom": 5.3, "centre_eV": -1.26, "lower_mark_eV": -2.4, "upper_mark_eV": -0.5}, "Cl 3p": {"electrons_per_atom": 5.4, "centre_eV": -2.44, "lower_mark_eV": -3.2, "upper_mark_eV": -1.3}}, "shares_within_0.3_eV_of_the_valence_band_top_percent": {"I 5p": 97, "Ce 4f": 1, "Cl 3p": 1, "the rest": 1}, "shares_within_0.3_eV_of_the_conduction_band_bottom_percent": {"Ce 4f": 96, "I 5p": 3, "Cl 3p": 1}, "shares_of_the_highest_filled_state_percent": {"I 5p": 99}, "shares_of_the_lowest_empty_state_percent": {"Ce 4f": 100}}, "structure": {"cell": {"a": 13.133, "b": 8.216, "c": 8.153, "beta": 128.32}, "sites": [["K", "4i", 0.2502, 0, 0.7841], ["Ce", "2a", 0, 0, 0], ["I", "8j", 0.0442, 0.258, 0.301], ["Cl", "4i", 0.2448, 0, 0.1652]], "relaxed_in": "r²SCAN+rVV10", "starting_structure": "a calculated one from the Alexandria database"}, "ground_state": {"method": "r²SCAN+rVV10", "program": "our DFT code", "energy_above_hull_meV_per_atom": 77, "magnetic_order": "none"}, "notes_on_the_results": {"notes": ["Part of Ce 5d lies far down, among the s bands, which pull its lower mark down to −12.4 eV, and can pull its centre too, which comes out at −3.29 eV, so neither is given as a value.", "The highest energy at which K 3p holds most of the states is −13.01 eV, and the next band begins 1.25 eV above that.", "The remaining notes are on the crystal's structure and ground state.", "The crystal's relaxation moved far from the starting structure.", "At its size, the gap in r²SCAN+rVV10 is typically 20 to 40% too narrow, by our tests, and can be under half the real one."]}, "run_times": {"this_property": ["Our DFT code, r²SCAN+rVV10 single point with density of states (9 atoms, 5×5×5 k-mesh, 10×10×10 k-mesh for the density of states): 96 s on 16 vCPUs (Intel Xeon)."]}}